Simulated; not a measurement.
{"material": "amorphous Be₀.₆Zr₀.₄O₁.₄ on GaN", "family": "amorphous insulators on GaN and silicon carbide", "design": {"channel": "GaN", "host": "Be", "guest": "Zr", "share": 0.4, "nitrogen": 0}, "what": "one cell of amorphous Be₀.₆Zr₀.₄O₁.₄", "formula": "Be30Zr20O70", "method": "Quenched from the melt with the learned potential PET-MAD, which also gave the vibrations, and relaxed with its cell in r²SCAN (our DFT code). The gap with vibrations is from one snapshot, so its difference from the gap at rest is noisy. A gap is at Γ. It passes over one filled level for every 20 anions, and up to as many empty ones that are spread over fewer than ten atoms. The optical permittivity is from r²SCAN in VASP.", "check_against_measurements": {"summary": "Barriers for holes were compared with 18 photoemission values from three groups, mostly of simple oxides on GaN. A change of insulator within one group's values was 0.63 eV off, against 1.03 eV for predicting no change, but among the metal oxides alone it was hardly better than predicting no change. Barriers for electrons failed the same check (1.6 eV off, no better than no change), and oxynitrides, the interface's own dipole and the other properties are unchecked.", "properties": {"barrier for holes": {"bar": "missed, with an error in a change of 0.63 eV, where 0.5 was allowed and predicting no change gives 1.03", "least_change_taken_as_resolved": "0.65 eV"}}, "failed": {"barrier for electrons": "an error in a change of 1.63 eV, against a bar of 0.50 and 1.60 for predicting no change"}}, "known_limit": "Against 12 measured cases on GaN and SiC, ten of this method's conduction edges were within about 0.8 eV, as often high as low. MgO's was about 3 eV too low, and that of an oxide of Al and Ti 1.5 eV too high. So a change in the barrier for electrons between insulators was no better than predicting none.", "caveats": ["By our own rule, a cell is partly crystallised if its cations' strongest Bragg peak is over half a perfect crystal's. Glassy ones have 0.15 to 0.4 of it, and some lie between.", "The hybrid's gaps of these glasses can miss those of real films by about 2 eV either way. Silica's is 9.9 eV against a measured 8.9 (Afanas'ev and Stesmans, 2000), and MgO's barriers on GaN are 2.3 eV for holes and 0.1 for electrons, against a measured 1.2 and 2.8 (Supardan and colleagues, 2019)."], "quench_ps": 15.0, "partly_crystallised": false, "density_g_cm3": 4.087, "optical_permittivity_zz": 3.739, "gap_ev": {"r2scan": 4.524, "hse06": 5.694, "dielectric_dependent_pbe0": 6.645, "dielectric_dependent_pbe0_with_vibrations": 6.426}, "cations": {"Be": {"anions_around": 3.533, "median_bond_angstrom": 1.6}, "Zr": {"anions_around": 6.55, "median_bond_angstrom": 2.144}}, "largest_force_left_ev_angstrom": 0.043, "structure_from_learned_potential": {"lattice_angstrom": [[10.902, 0.0, 0.0], [0.0, 10.902, 0.0], [0.0, 0.0, 10.902]], "sites_fractional": [["Be", 0.1394, 0.0129, 0.4656], ["O", 0.5974, 0.0655, 0.6431], ["Be", 0.4976, 0.6368, 0.3108], ["O", 0.7637, 0.0136, 0.8485], ["O", 0.8607, 0.0601, 0.4954], ["O", 0.0157, 0.3814, 0.6048], ["O", 0.789, 0.6627, 0.489], ["Be", 0.5994, 0.1276, 0.1897], ["O", 0.9171, 0.6771, 0.6702], ["Be", 0.4602, 0.7897, 0.0023], ["O", 0.1418, 0.5505, 0.7949], ["Zr", 0.1144, 0.1811, 0.0113], ["O", 0.4963, 0.132, 0.8483], ["O", 0.7182, 0.2452, 0.9289], ["Zr", 0.3631, 0.295, 0.8354], ["O", 0.9402, 0.7198, 0.9687], ["O", 0.7396, 0.8511, 0.1268], ["O", 0.3253, 0.4299, 0.1599], ["O", 0.4498, 0.8774, 0.8855], ["O", 0.2338, 0.5404, 0.4578], ["O", 0.5507, 0.1016, 0.0588], ["O", 0.6933, 0.7779, 0.8841], ["O", 0.2731, 0.3865, 0.6598], ["O", 0.1333, 0.2049, 0.202], ["O", 0.3369, 0.2933, 0.399], ["Be", 0.7776, 0.1592, 0.8407], ["Zr", 0.9496, 0.342, 0.2462], ["O", 0.9514, 0.9998, 0.0938], ["Be", 0.8751, 0.1191, 0.1502], ["Be", 0.5116, 0.7529, 0.5157], ["Zr", 0.1899, 0.3218, 0.4984], ["Zr", 0.333, 0.2474, 0.2263], ["Zr", 0.4919, 0.4793, 0.0719], ["O", 0.4865, 0.6535, 0.9852], ["Zr", 0.3991, 0.9073, 0.2993], ["O", 0.9017, 0.7138, 0.2608], ["Be", 0.105, 0.5344, 0.3854], ["Be", 0.4974, 0.6569, 0.6894], ["O", 0.4159, 0.8644, 0.1097], ["O", 0.5835, 0.7115, 0.3921], ["O", 0.3219, 0.9112, 0.6859], ["Be", 0.3518, 0.9232, 0.5496], ["Be", 0.6347, 0.636, 0.9051], ["O", 0.1145, 0.8293, 0.1229], ["Zr", 0.9017, 0.0213, 0.6792], ["O", 0.9413, 0.4873, 0.127], ["O", 0.3091, 0.2078, 0.0169], ["O", 0.6811, 0.1791, 0.4184], ["Be", 0.2705, 0.6258, 0.347], ["O", 0.2691, 0.153, 0.758], ["Be", 0.9085, 0.6981, 0.4039], ["O", 0.0786, 0.0045, 0.6091], ["O", 0.5711, 0.7742, 0.6553], ["O", 0.0379, 0.1341, 0.8386], ["Be", 0.4284, 0.5888, 0.863], ["Be", 0.3361, 0.8162, 0.7969], ["Be", 0.834, 0.7689, 0.584], ["Zr", 0.8375, 0.8806, 0.9685], ["Be", 0.918, 0.9413, 0.4094], ["Be", 0.7064, 0.9665, 0.2176], ["O", 0.6607, 0.4808, 0.4658], ["O", 0.4797, 0.8979, 0.4837], ["Be", 0.0623, 0.1261, 0.3154], ["Be", 0.2238, 0.5236, 0.1499], ["Be", 0.6108, 0.4318, 0.7275], ["O", 0.086, 0.3954, 0.3566], ["O", 0.9474, 0.8183, 0.4891], ["O", 0.1446, 0.7201, 0.6305], ["O", 0.7571, 0.3632, 0.1955], ["O", 0.163, 0.5662, 0.0323], ["O", 0.5429, 0.5152, 0.2486], ["O", 0.4324, 0.6329, 0.5615], ["O", 0.2674, 0.9484, 0.4391], ["O", 0.7462, 0.4365, 0.688], ["O", 0.1974, 0.0089, 0.9767], ["O", 0.9198, 0.1636, 0.2932], ["O", 0.5227, 0.3167, 0.7187], ["O", 0.9764, 0.8963, 0.8091], ["Zr", 0.2676, 0.577, 0.6401], ["Be", 0.5451, 0.1756, 0.7185], ["O", 0.7388, 0.0949, 0.1708], ["Zr", 0.0431, 0.7045, 0.8008], ["Zr", 0.0049, 0.3179, 0.7745], ["Zr", 0.8466, 0.4795, 0.5535], ["O", 0.7843, 0.9104, 0.341], ["O", 0.3412, 0.0585, 0.2063], ["Zr", 0.6596, 0.0045, 0.4692], ["Zr", 0.3961, 0.0318, 0.0116], ["O", 0.5239, 0.2501, 0.2347], ["O", 0.0445, 0.9755, 0.3287], ["O", 0.3479, 0.4772, 0.9033], ["O", 0.1502, 0.3385, 0.9056], ["O", 0.1266, 0.1581, 0.4435], ["O", 0.6779, 0.5302, 0.9966], ["O", 0.9149, 0.4335, 0.8722], ["O", 0.5604, 0.5605, 0.7857], ["O", 0.7642, 0.8925, 0.6286], ["Be", 0.1961, 0.4868, 0.9147], ["Be", 0.8338, 0.1843, 0.4159], ["O", 0.1999, 0.8153, 0.8697], ["O", 0.51, 0.3292, 0.9795], ["Zr", 0.6464, 0.3528, 0.3364], ["O", 0.8521, 0.196, 0.7257], ["Be", 0.0401, 0.9329, 0.1889], ["O", 0.3724, 0.7079, 0.3031], ["Be", 0.6675, 0.6175, 0.4441], ["Be", 0.1693, 0.8713, 0.0003], ["Zr", 0.8019, 0.3963, 0.0073], ["Be", 0.7997, 0.805, 0.2444], ["O", 0.3707, 0.68, 0.7713], ["O", 0.0008, 0.5993, 0.456], ["O", 0.1592, 0.5985, 0.258], ["O", 0.8446, 0.3403, 0.4175], ["O", 0.9351, 0.2435, 0.0714], ["Be", 0.5802, 0.2036, 0.9582], ["Zr", 0.6107, 0.909, 0.766], ["O", 0.5718, 0.9943, 0.2874], ["Zr", 0.1721, 0.0003, 0.7689], ["Be", 0.0256, 0.7095, 0.5553], ["Zr", 0.0225, 0.6542, 0.1245]]}, "structure_after_r2scan": {"lattice_angstrom": [[11.091, -0.124, 0.411], [-0.124, 10.732, -0.035], [0.411, -0.035, 10.989]], "sites_fractional": [["Be", 0.1504, 0.03, 0.4827], ["O", 0.6003, 0.061, 0.6457], ["Be", 0.5065, 0.6373, 0.3264], ["O", 0.7644, 0.0141, 0.8521], ["O", 0.8596, 0.0612, 0.4953], ["O", 0.0004, 0.3836, 0.5968], ["O", 0.7897, 0.6618, 0.4979], ["Be", 0.6001, 0.124, 0.1891], ["O", 0.9158, 0.6772, 0.6725], ["Be", 0.4471, 0.7816, 0.0043], ["O", 0.1335, 0.546, 0.7987], ["Zr", 0.1131, 0.1811, 0.013], ["O", 0.507, 0.1266, 0.8562], ["O", 0.7211, 0.2482, 0.9327], ["Zr", 0.3694, 0.2883, 0.8519], ["O", 0.9416, 0.7182, 0.9734], ["O", 0.7459, 0.8412, 0.1329], ["O", 0.3348, 0.4412, 0.1574], ["O", 0.4419, 0.8709, 0.8886], ["O", 0.2279, 0.5407, 0.4537], ["O", 0.5472, 0.1016, 0.064], ["O", 0.6933, 0.7745, 0.8816], ["O", 0.2243, 0.3776, 0.6482], ["O", 0.13, 0.2054, 0.1982], ["O", 0.322, 0.2963, 0.3888], ["Be", 0.7873, 0.1614, 0.8442], ["Zr", 0.9451, 0.3434, 0.241], ["O", 0.9518, 0.0005, 0.0814], ["Be", 0.8736, 0.118, 0.145], ["Be", 0.5094, 0.7547, 0.5196], ["Zr", 0.1672, 0.3309, 0.4798], ["Zr", 0.3393, 0.2509, 0.2188], ["Zr", 0.5117, 0.4874, 0.0846], ["O", 0.4626, 0.6416, 0.994], ["Zr", 0.4003, 0.9104, 0.3019], ["O", 0.9035, 0.7106, 0.2655], ["Be", 0.1047, 0.5446, 0.3774], ["Be", 0.4904, 0.6584, 0.6904], ["O", 0.4141, 0.861, 0.1148], ["O", 0.5935, 0.7109, 0.4022], ["O", 0.3201, 0.9101, 0.6872], ["Be", 0.3497, 0.9258, 0.5519], ["Be", 0.6496, 0.6303, 0.8851], ["O", 0.1104, 0.8306, 0.1149], ["Zr", 0.904, 0.0204, 0.6739], ["O", 0.9463, 0.4864, 0.1174], ["O", 0.3115, 0.2051, 0.0214], ["O", 0.6799, 0.1719, 0.4169], ["Be", 0.2757, 0.6259, 0.344], ["O", 0.2848, 0.1514, 0.7645], ["Be", 0.9107, 0.7013, 0.4075], ["O", 0.0866, 0.014, 0.6155], ["O", 0.5625, 0.7811, 0.6546], ["O", 0.0512, 0.1424, 0.8397], ["Be", 0.4241, 0.5865, 0.8642], ["Be", 0.3316, 0.8147, 0.7965], ["Be", 0.835, 0.7674, 0.5905], ["Zr", 0.8368, 0.8794, 0.9662], ["Be", 0.9174, 0.943, 0.4054], ["Be", 0.7071, 0.961, 0.2169], ["O", 0.6575, 0.4771, 0.4744], ["O", 0.4749, 0.897, 0.4835], ["Be", 0.0548, 0.1208, 0.308], ["Be", 0.2355, 0.5348, 0.1453], ["Be", 0.6067, 0.4329, 0.7289], ["O", 0.0779, 0.4067, 0.3405], ["O", 0.9482, 0.8243, 0.4929], ["O", 0.1431, 0.7138, 0.6267], ["O", 0.7571, 0.3701, 0.1948], ["O", 0.1748, 0.5695, 0.0316], ["O", 0.5505, 0.516, 0.259], ["O", 0.4311, 0.626, 0.5645], ["O", 0.2693, 0.9593, 0.4471], ["O", 0.7422, 0.437, 0.696], ["O", 0.2019, 0.0091, 0.974], ["O", 0.9127, 0.1613, 0.2865], ["O", 0.5218, 0.3143, 0.721], ["O", 0.9729, 0.8955, 0.8078], ["Zr", 0.2621, 0.5712, 0.6399], ["Be", 0.5479, 0.1719, 0.723], ["O", 0.7379, 0.0904, 0.163], ["Zr", 0.0357, 0.7026, 0.798], ["Zr", 0.0385, 0.3265, 0.7665], ["Zr", 0.8442, 0.4758, 0.5566], ["O", 0.782, 0.9086, 0.3431], ["O", 0.3404, 0.0592, 0.2104], ["Zr", 0.6557, 0.9979, 0.4694], ["Zr", 0.3964, 0.0272, 0.0165], ["O", 0.5264, 0.249, 0.2425], ["O", 0.0323, 0.9724, 0.3101], ["O", 0.341, 0.4707, 0.8713], ["O", 0.1574, 0.3392, 0.9152], ["O", 0.1107, 0.1579, 0.4344], ["O", 0.6846, 0.5338, 0.9856], ["O", 0.9258, 0.4265, 0.8645], ["O", 0.5597, 0.567, 0.7848], ["O", 0.7662, 0.8878, 0.6396], ["Be", 0.199, 0.4872, 0.912], ["Be", 0.831, 0.1819, 0.4137], ["O", 0.1892, 0.8135, 0.8635], ["O", 0.51, 0.3339, 0.9871], ["Zr", 0.6469, 0.3507, 0.3418], ["O", 0.8711, 0.1939, 0.7304], ["Be", 0.0316, 0.9343, 0.176], ["O", 0.3855, 0.7081, 0.3151], ["Be", 0.6701, 0.6163, 0.4566], ["Be", 0.1645, 0.8717, 0.9918], ["Zr", 0.8102, 0.3982, 0.0039], ["Be", 0.8008, 0.7982, 0.249], ["O", 0.3648, 0.6769, 0.7737], ["O", 0.0015, 0.6054, 0.4545], ["O", 0.1693, 0.6125, 0.2552], ["O", 0.8398, 0.3399, 0.4138], ["O", 0.9342, 0.2441, 0.0691], ["Be", 0.5826, 0.206, 0.9634], ["Zr", 0.6137, 0.9091, 0.771], ["O", 0.5723, 0.9894, 0.2864], ["Zr", 0.1742, 0.0042, 0.773], ["Be", 0.0261, 0.7108, 0.5547], ["Zr", 0.0289, 0.6544, 0.1231]]}, "run_times": ["r²SCAN and HSE06 on the channel's crystal in our DFT code (4 atoms): 11 s on 16 vCPUs (Intel Xeon).", "melt, quench and vibrations of the glass with PET-MAD, 6 runs (120 atoms): 2,564 to 3,360 s each on 4 vCPUs (AMD EPYC).", "r²SCAN relaxation of the glass in our DFT code, 6 runs (120 atoms): 174 to 343 s each on 16 vCPUs (AMD EPYC, Intel Xeon).", "levels of the glass in our DFT code, once with HSE06 and twice with dielectric-dependent PBE0, 6 runs (120 atoms): 174 to 747 s each on 16 vCPUs (AMD EPYC, Intel Xeon).", "melt and quench of the insulator on the channel with PET-MAD, 10 runs (304 atoms): 1,406 to 2,972 s each on 16 vCPUs (AMD EPYC).", "r²SCAN relaxation of the stack in our DFT code, 10 runs (394 atoms): 328 to 767 s each on 16 vCPUs (AMD EPYC, Intel Xeon)."]}